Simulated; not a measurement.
{"formula": "LaCuTe2", "space_group": "P2/m", "property": "relaxed structure and formation energy", "method": {"name": "r²SCAN+rVV10", "program": "dft"}, "notes": ["A learned potential took the relaxation's first steps, and DFT finished it. No distortion of lower symmetry was looked for, except any that an order of spins or orbitals brings, so the crystal may be unstable against one.", "The values with spin–orbit coupling rest on a further run, with no atom moved. All the others leave it out.", "The hull is built from a list of measured and predicted phases of these elements, in the same method. Most of those were relaxed by a learned potential and then loosely by DFT, which in a few left the potential's cell as it was.", "In our tests the cohesive energies of 22 transition metals missed by 0.4 eV per atom on average, and a compound carries its elements' errors in proportion.", "A label such as La1 counts that element's sites, in the structure's order.", "The formation energy is relative to double hcp La, fcc Cu and trigonal Te.", "r²SCAN+rVV10 puts Cu's and Ag's filled d levels too high, so such a compound's gap is typically 0.6 to 1.1 eV too narrow, and can close.", "With spin–orbit coupling a gap in r²SCAN+rVV10 is usually too narrow, so it needn't be nearer the real one than the gap without."], "values": {"formation_energy_eV_per_atom": -1.129, "energy_above_hull_meV_per_atom": 102, "cohesive_energy_eV_per_atom": 4.47, "band_gap_eV": 0.7, "gap_is_direct": false, "least_direct_gap_eV": 1.0, "density_g_per_cm3": 6.29, "volume_Å3_per_atom": 30.21, "magnetic_order": "none", "formation_energy_with_spin_orbit_eV_per_atom": -1.123, "band_gap_with_spin_orbit_eV": 0.53, "least_direct_gap_with_spin_orbit_eV": 0.9, "dimensions_of_bonding": 3, "is_polar": false, "nearest_neighbours_Å": {"Cu–Te": 2.62, "La–Te": 3.21}, "neighbours": {"La1": "6 Te (4 at 3.21 and 2 at 3.22 Å) and 2 Cu at 3.55 Å [LaTe₆ octahedron]", "La2": "6 Te at 3.21 Å and 4 Cu at 3.53 Å [LaTe₆ octahedron]", "Cu": "4 Te (3 at 2.62 and 1 at 2.67 Å), 1 Cu at 3.36 Å and 3 La (2 at 3.53 and 1 at 3.55 Å)", "Te1": "2 Cu at 2.62 and 2.67 Å (79° apart) and 3 La (2 at 3.21 and 1 at 3.22 Å)", "Te2": "2 Cu at 2.62 Å (116° apart) and 3 La at 3.21 Å"}, "lowest_mixture_of_other_formulas": [{"formula": "LaTe2", "space_group": "P4bm", "share_of_atoms": 0.75, "formation_energy_eV_per_atom": -1.642, "structure_is_from": "the Materials Project"}, {"formula": "Cu", "share_of_atoms": 0.25}], "energy_above_that_mixture_meV_per_atom": 102}, "structure": {"cell": {"a": 7.013, "b": 4.446, "c": 7.75, "beta": 90.03}, "sites": [["La", "1a", 0, 0, 0], ["La", "1f", 0, 0.5, 0.5], ["Cu", "2m", 0.346, 0, 0.666], ["Te", "2m", 0.2736, 0, 0.3337], ["Te", "2n", 0.2735, 0.5, 0.8329]], "relaxed_in": "r²SCAN+rVV10", "before_relaxation": {"source": "a calculated one from the Alexandria database", "space_group": "P2/m", "cell": {"a": 7.049, "b": 4.487, "c": 7.823, "beta": 90.15}, "sites": [["La", "1a", 0, 0, 0], ["La", "1f", 0, 0.5, 0.5], ["Cu", "2m", 0.342, 0, 0.6667], ["Te", "2m", 0.2725, 0, 0.3344], ["Te", "2n", 0.2704, 0.5, 0.8339]]}}, "notes_on_the_results": {"notes": ["Through its 6 Te, La1 shares edges with 6 La and 2 Cu, and corners with 8 Cu. Through its 6 Te, La2 shares edges with 6 La and 4 Cu, and corners with 4 Cu. Through its 4 Te, Cu shares edges with 3 La and 1 Cu, and corners with 6 La and 2 Cu (Cu–Te–Cu 116°).", "Another structure of this formula, one built by analogy with a form of LaCuSe₂, in space group P2_1/c, lies 57 meV per atom below the crystal. That structure has a formation energy of −1.186 eV per atom and 27.8 Å³ per atom, and is listed with 16 atoms in its primitive cell. On its own mesh of k-points, that structure's gap is 0.9 eV in r²SCAN+rVV10 (a full calculation, which looks between those k-points, may find it up to 1 eV narrower, or closed).", "The relaxed crystal is itself among the listed phases, one built by analogy.", "No moments survive from a start with parallel spins.", "The band gap is indirect, from Γ to the zone-boundary point k = (0.5, 0.5, −0.5). The least direct gap lies at the zone-boundary point k = (0.5, 0.5, −0.5). Here k is in the reciprocal axes of the conventional cell."], "on_the_method": {"known_error": "On compounds with a large volume per atom in our tests, it missed measured formation enthalpies by 0.06 eV per atom and volumes by 1.7% on average. Its competing phases and elements may have used any of our builds. Put on one zero, their energies agreed within 0.13 meV per atom in nine of ten, but about one magnetic run in fifty ended in another state."}}, "run_times": {"relaxation_and_ground_state": ["The learned potential PET-MAD, first guess at the structure, which DFT may not use (8 atoms): 15 s on 4 vCPUs (AMD EPYC).", "r²SCAN+rVV10 single point, 4 runs (8 atoms): from 10 s (48 k-points) to 24 s (48 k-points, spin-polarised) on 4 vCPUs (Intel Xeon), summing to 73 s.", "r²SCAN+rVV10 relaxation, 2 runs (8 atoms): 7 s (80 k-points, 3 steps) and 14 s (48 k-points, 5 steps) on 16 vCPUs.", "r²SCAN+rVV10 single point with band energies (8 atoms, 90 k-points, bands at 167 k-points): 7 s on 16 vCPUs (AMD EPYC).", "r²SCAN+rVV10 single point with band energies (8 atoms, 90 k-points, bands at 10 k-points): 15 s on 4 vCPUs (Intel Xeon).", "r²SCAN+rVV10+SOC single point with band energies, 2 runs (8 atoms, 48 k-points): 8 s (bands at 13 k-points) and 16 s (with a search for the band edges over many further k-points) on 16 vCPUs.", "Together these used 21 vCPU-minutes."]}}